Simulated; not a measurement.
{"formula": "Ti3Au4In", "space_group": "P4/mmm", "property": "electric field gradients and quadrupole couplings", "method": {"name": "r²SCAN", "program": "dft", "known_error": "These runs use the DFT code's usual PAW data, as the ground state did."}, "notes": ["The gradients are for atoms at rest. Vzz is the tensor's principal value of largest size. A coupling is the size of eQVzz/h, for the isotope's tabulated quadrupole moment Q (Stone, IAEA, INDC(NDS)-0833, 2021). A site's number counts its element's sites in the structure's order.", "Spin–orbit coupling is left out, which can move the gradients at and beside Au and In. In our tests it moved some heavy elements' by next to nothing, and Bi's in Bi₂Se₃ by over half.", "The gradients are those of the magnetic state, whose order, uneven filling of the orbitals or slight distortion can give a site a gradient or an asymmetry that the structure's symmetry forbids. Where it makes a site's atoms differ, the largest is given. An NQR line leaves out the hyperfine field of that order, which would split it.", "The remaining notes are on the crystal's structure and ground state.", "r²SCAN can give a metal moments that are too large, or that the real one lacks, and can choose the wrong order."], "caution": "Some of these results are doubtful; see the notes after them.", "structure": {"cell": {"a": 4.296, "c": 7.639}, "sites": [["Ti", "1a", 0, 0, 0], ["Ti", "1b", 0, 0, 0.5], ["Ti", "1c", 0.5, 0.5, 0], ["Au", "4i", 0, 0.5, 0.2417], ["In", "1d", 0.5, 0.5, 0.5]], "relaxed_in": "r²SCAN", "starting_structure": "a calculated one from the Alexandria database"}, "values": {"sites": {"Ti1": {"Vzz_1e21_V_per_m2": 1.27, "asymmetry": 0.0, "isotope": "49Ti", "quadrupole_coupling_size_MHz": 7.61, "highest_NQR_line_MHz": 1.63}, "Ti2": {"Vzz_1e21_V_per_m2": 0.01}, "Ti3": {"Vzz_1e21_V_per_m2": 3.4, "asymmetry": 0.0, "isotope": "49Ti", "quadrupole_coupling_size_MHz": 20.3, "highest_NQR_line_MHz": 4.36}, "Au": {"Vzz_1e21_V_per_m2": 6.18, "asymmetry": 0.59, "Vzz_axis": "at right angles to c", "isotope": "197Au", "quadrupole_coupling_size_MHz": 81.7, "highest_NQR_line_MHz": 43.2}, "In": {"Vzz_1e21_V_per_m2": 12.1, "asymmetry": 0.0, "isotope": "115In", "quadrupole_coupling_size_MHz": 226, "highest_NQR_line_MHz": 37.7}}}, "ground_state": {"method": "r²SCAN", "program": "dft", "energy_above_hull_meV_per_atom": 62, "magnetic_order": "ferromagnetic"}, "notes_on_the_results": {"notes": ["By Löwdin's projections in the DFT code, Au's d orbitals hold 9.61 electrons, and dxy + dx²−y² − (dxz + dyz)/2 − dz² is −0.02, with z along the axis of Vzz. These counts move charge from anions to cations, so they compare only between sites with like neighbours, and to about 0.03 electron. A positive imbalance makes Vzz more positive, but uneven p orbitals, which aren't counted, often outweigh it.", "The gradient at Au is less sure than the known error says. Those of linear gold(I) were 11 to 38% too small, and those of square-planar gold(III) up to 1.9 mm/s off, most of all where the measured one is near zero.", "At Ti1, Ti2, Ti3 and In, a coarser mesh of k-points may change the gradient by up to a quarter, or by 0.04 × 10²¹ V/m² where it is small.", "At Ti2 the asymmetry comes out as 0.00, and 49Ti's coupling and highest NQR line as 0.051 and 0.011 MHz. Only Vzz is given as a value, and it shows only that the gradient is near zero, since in a metal so small a one may be mostly the k-mesh's noise."]}, "run_times": {"this_property": ["r²SCAN single point with electric field gradients (8 atoms, 2,744 k-points, spin-polarised): 86 s on 16 vCPUs (AMD EPYC).", "r²SCAN single point with electric field gradients on a coarser k-mesh as a check (8 atoms, 1,440 k-points, spin-polarised): 4.1 min on 4 vCPUs (Intel Xeon).", "r²SCAN single point (8 atoms, 640 k-points, spin-polarised): 71 s on 4 vCPUs (AMD EPYC).", "Together these used 44 vCPU-minutes."]}}